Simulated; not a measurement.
{"step": "Ta(NH)F4* → TaNF4* + H*", "face": "ε-TaN(10-11)", "about": "Part of a network of reactions for the thermal atomic layer deposition of TaN on itself. The slab was cut from the crystal at rev-vdW-DF2's lattice (a = 5.210, c = 2.913 Å), and is 9.2 Å thick, with its lowest 58% of atoms held and N outermost. In rev-vdW-DF2 it had the lowest surface energy of 12 endings with the film's own formula, of 4 low-index faces that aren't polar, each in its smallest cell. In rev-vdW-DF2's tests of this slab with Cl, CO and an adatom, a finer k-mesh than the energies' moved an energy of adsorption by up to 0.02 eV (0.7%), a wider cell (where the site was the same) by 0.006 eV (0.3%), and more held layers by 0.03 eV (1.1%), where the percentages are of those energies' mean size. Vibrations are taken on a rigid slab, so by the reduced mass the stretch of a bond to one of its N, other than H's, can be a quarter or more too low. The film is taken to be this form of the crystal, though it may grow in another, or be amorphous.", "method": "Plane-wave PAW DFT in our DFT code. rev-vdW-DF2 made the structures and vibrations, from starts that learned potentials proposed, and r²SCAN+rVV10, optB88-vdW and RPBE are single points on those structures. optB88-vdW is close kin to rev-vdW-DF2, so their agreement shows little, and RPBE has no dispersion, so it binds large fragments too weakly. A star marks what is adsorbed. Each fragment is alone in its cell on a clean face, where a film that grows is crowded and rough. Energies are electronic, with no zero-point energy unless they say so. The slab is Ta48N48, with its lowest 56 atoms held, in a cell of 1.12 nm² by 25 Å, with a dipole correction. Its k-mesh is 2×2 shifted for structures and 3×3 shifted for energies, which are extrapolated from a Gaussian smearing of 0.2 eV. Each energy had a search for lower electronic states. rev-vdW-DF2's also tested for a magnet, and the other methods have spin only where it found one. Wavenumbers are with the slab held still, so by the reduced mass the stretch of a bond to one of its atoms is too low, by up to about half where that atom is much the lighter. Reactants and products are each at their lowest found, and apart, from runs that aren't among those timed here. Atoms count as bonded within 1.22 times the sum of their covalent radii plus 0.1 Å, and hollows of different stacking aren't told apart.", "search": "The learned potential PET-MAD began 18 scans and 40 guesses with the bonds half made, and refined the lowest, which it also tried at 24 other places. Another learned potential climbed from 32 copies of the lowest tops. DFT tried 4 of the lowest paths, and a lower one may exist. Moves between sites and conformers are taken to be faster than the step. One calculator jumped between all these structures, which is the likely cause of any warning on its trajectory's energy.", "known_errors": ["Against 15 barriers of small molecules on Ru, Rh, Ir and NiAl, derived from measurements (three are those of functionals that match molecular beams, one of them RPBE), the mean absolute error was 0.41 eV (46% of the mean size) in rev-vdW-DF2, 0.50 (55%) in r²SCAN+rVV10, 0.35 (39%) in optB88-vdW and 0.16 (18%) in RPBE. On average rev-vdW-DF2 put the 7 from the gas 0.56 eV (77%) too low, the 5 splittings on the surface 0.29 eV (31%) too low and the 3 recombinations 0.28 eV (22%) too high. In rev-vdW-DF2, 29 differences between them of over 0.2 eV (0.87 on average) were 58% off, and 86% had the right sign. So rev-vdW-DF2 missed our pass mark (0.2 eV and 25%, with differences under 50% off and 85% right in sign). RPBE met it. Trends between faces are barely tested. No measured case had a halogen, a precursor or a large ligand, or was on Mo or a silicide.", "In all 26 whole reactions that were checked against tabulated enthalpies (of metal halides, carbonyls and RuO₄), all four methods put the way from the gaseous precursor to the film too far uphill, by a mean 1.6 to 1.9 eV a molecule (47% to 57% of the mean size). Their spread doesn't show this error, and how it's shared among the steps is unknown.", "A random 162 steps were searched again on PET-MAD alone, about three times as hard and from another seed. In rev-vdW-DF2 its top was over 0.1 eV lower (about 14% of a typical barrier) in 24, and that much higher in 11. Only 10 of the lower ones were converged saddles that lead to the products, and those were at most 0.5 eV lower.", "As a test of the program alone, VASP made r²SCAN+rVV10 single points on the same structures for 1099 steps of smaller fragments without spin. Its barriers differed from our DFT code's by a mean 0.004 eV (0.6% of their mean size), and by at most 0.03."], "outcome": "The top is a saddle that was converged on DFT's forces, with a negative curvature along its mode. DFT relaxations from its two sides gave the structures before and after it. Those could stop at 0.05 eV/Å, so either may be a shelf and no true minimum.", "top_above_the_reactants_eV": {"rev-vdW-DF2": 0.95, "r²SCAN+rVV10": 0.99, "optB88-vdW": 0.99, "RPBE": 1.19, "range": "0.24 eV, 23% of their mean size (0.04 eV without RPBE)"}, "reaction_energy_eV": {"rev-vdW-DF2": -0.9, "r²SCAN+rVV10": -0.91, "optB88-vdW": -0.94, "RPBE": -0.91, "range": "0.04 eV, 4% of their mean size (0.04 eV without RPBE)", "signs": "agree"}, "rates": {"about": "By transition-state theory, at kT/h over the highest in free energy of the top and the two sides, with no tunnelling, diffusion or count of equivalent paths. Where two fragments meet, a constant is per site, and is to be multiplied by both coverages. The adsorbate's atoms vibrate harmonically on a rigid slab, with imaginary modes and those under 50 cm⁻¹ raised to that, which understates the entropy of what is loosely bound.", "°C": [200, 300, 400], "forward": {"rev-vdW-DF2_zero_point_change_to_the_top_eV": -0.19, "rev-vdW-DF2_prefactor_over_the_top_at_300_°C_per_s": "2.3e+13", "log10_rate_constant_per_s": {"rev-vdW-DF2": [5.2, 6.7, 7.7], "r²SCAN+rVV10": [4.8, 6.4, 7.5], "optB88-vdW": [4.8, 6.4, 7.5], "RPBE": [2.6, 4.5, 5.9], "range": [2.6, 2.2, 1.8], "range_without_RPBE": [0.4, 0.3, 0.2]}}, "backward": {"rev-vdW-DF2_zero_point_change_to_the_top_eV": -0.08, "rev-vdW-DF2_prefactor_over_the_top_at_300_°C_per_s": "1.4e+13", "log10_rate_constant_per_s": {"rev-vdW-DF2": [-5.8, -2.4, -0.1], "r²SCAN+rVV10": [-6.3, -2.8, -0.4], "optB88-vdW": [-6.6, -3.1, -0.6], "RPBE": [-8.5, -4.7, -2.0], "range": [2.7, 2.3, 1.9], "range_without_RPBE": [0.8, 0.7, 0.5]}}}, "in_rev-vdW-DF2": {"apart": {"Ta(NH)F4*": "Ta to 1 N and 2 Ta; F to 1 Ta (×2); N to 2 Ta", "TaNF4*": "Ta to 1 N and 2 Ta; F to 1 Ta (×2); N to 2 Ta", "H*": "H to 2 Ta"}, "along_the_path": {"before": {"eV_against_the_top_on_the_structures_mesh": -0.61, "parting_N6–H7_Å": 1.03, "bonded": "Ta to 2 N and 4 Ta; F to 2 Ta; F to 1 Ta; N to 2 Ta"}, "top": {"eV_against_the_top_on_the_structures_mesh": 0.0, "parting_N6–H7_Å": 1.42, "bonded": "Ta to 2 N and 4 Ta; F to 2 Ta; F to 1 Ta; N to 2 Ta; H to 1 Ta"}, "after": {"eV_against_the_top_on_the_structures_mesh": -0.86, "parting_N6–H7_Å": 2.36, "bonded": "Ta to 2 N and 4 Ta; F to 2 Ta; F to 1 Ta; N to 2 Ta; H to 3 Ta"}}, "at_the_top": {"bonds_to_the_slab_Å": {"Ta1–N(s)": [2.18, 2.24], "Ta1–Ta(s)": [2.87, 3.34, 3.4, 3.54], "F2–Ta(s)": [2.14, 2.37], "F5–Ta(s)": [2.07], "N6–Ta(s)": [2.11, 2.16], "H7–Ta(s)": [2.05]}, "own_bonds_Å": {"Ta1–F2": 2.44, "Ta1–F3": 1.89, "Ta1–F4": 1.9, "Ta1–F5": 2.21, "Ta1–N6": 2.02}, "bader_charge_e": -1.46, "bader_charges_e": {"Ta1": 2.75, "F2": -0.76, "F3": -0.64, "F4": -0.64, "F5": -0.71, "N6": -1.36, "H7": -0.1}, "work_function_eV": {"clean": 4.28, "with_it": 5.13}, "d_band_centre_of_the_bonded_atoms_when_clean_eV": 0.92, "largest_move_of_a_slab_atom_Å": 0.16, "wavenumbers_cm-1": "1367i 47 92 98 126 149 154 198 215 227 264 306 398 421 457 526 593 627 638 950 1153", "structure_Å": "Ta1 0.00 0.00 1.24; F2 1.64 -1.74 0.76; F3 -0.27 -1.11 2.74; F4 0.10 1.57 2.31; F5 2.15 0.44 1.45; N6 -1.73 0.82 0.59; H7 -2.67 -0.19 0.25; Ta(s) -1.32 -0.14 -1.30; Ta(s) 0.68 2.54 -0.91; Ta(s) 0.68 -2.78 -0.85; N(s) 0.73 0.47 -0.75; Ta(s) 2.90 -0.11 -0.40; N(s) -0.84 -1.72 0.08; Ta(s) -2.47 2.47 -0.49"}}, "run_times": ["a search for a fragment's poses with the learned potential PET-MAD (103 atoms): 801 s on 16 vCPUs (Intel Xeon).", "a search for a step's saddles with the learned potential PET-MAD (103 atoms): 518 s on 16 vCPUs (Intel Xeon).", "rev-vdW-DF2 search for a saddle and its ends in our DFT code, with the learned potential PET-MAD choosing the steps, 2 runs (103 atoms): 838 to 1,428 s each on 16 vCPUs (AMD EPYC).", "rev-vdW-DF2 relaxation of a slab in our DFT code (96 atoms): 72 s on 16 vCPUs (AMD EPYC).", "rev-vdW-DF2 single point on a slab in our DFT code, with a search for lower electronic states, 3 runs (96 to 103 atoms): 51 to 1,101 s each on 16 vCPUs (Intel Xeon).", "r²SCAN+rVV10 single point on a slab in our DFT code, with a search for lower electronic states, 2 runs (96 to 103 atoms): 514 to 778 s each on 16 vCPUs (Intel Xeon).", "optB88-vdW single point on a slab in our DFT code, with a search for lower electronic states, 2 runs (96 to 103 atoms): 78 to 110 s each on 16 vCPUs (AMD EPYC).", "RPBE single point on a slab in our DFT code, with a search for lower electronic states, 2 runs (96 to 103 atoms): 90 to 153 s each on 16 vCPUs (AMD EPYC, Intel Xeon).", "searches for saddles and their ends with a learned potential, and not DFT (103 atoms): 24 s on one shared H100.", "rev-vdW-DF2 force constants of an adsorbate by finite differences in our DFT code, 2 runs (103 atoms): 761 to 792 s each on 16 vCPUs (AMD EPYC, Intel Xeon)."]}